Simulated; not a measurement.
{"formula": "LaHfSbO6", "space_group": "P312", "property": "electronic permittivity and Born charges", "method": {"name": "HSE06 perturbation theory, with the ions held, on the structure from r²SCAN", "program": "dft", "known_error": "In our tests of HSE06 on 19 crystals without moments, the electronic permittivity was typically 2% from the measured one, and at worst 35% too low."}, "notes": ["The indices and the reflectance, at normal incidence, hold well below the gap and above the vibrations, and the polarisability is by Clausius and Mossotti's relation. A single permittivity is a mean over directions, and the single index and the reflectance follow from the mean electronic permittivity. The principal indices are listed lowest first, and the birefringence is their spread.", "Tensors have x along a and y in the plane of a and b, and a Born tensor is that of the atom at its site's listed position, with a row for each direction of the field.", "The structure's stability wasn't tested in HSE06.", "The values leave out spin–orbit coupling.", "The remaining notes are on the crystal's structure and ground state.", "The gap in r²SCAN is typically 20 to 30% too narrow, by our tests."], "values": {"electronic_permittivity": 3.61, "refractive_index": 1.9, "principal_refractive_indices": [1.824, 1.938, 1.938], "birefringence": 0.114, "reflectance_below_the_gap": 0.096, "electronic_polarisability_Å3_per_formula_unit": 14.4, "electronic_permittivity_tensor": [[3.76, 0, 0], [0, 3.76, 0], [0, 0, 3.33]], "born_charges_e": [{"site": "La", "mean": 4.42, "tensor": [[4.17, 0, 0], [0, 4.17, 0], [0, 0, 4.91]]}, {"site": "Hf", "mean": 4.81, "tensor": [[5.45, 0, 0], [0, 5.45, 0], [0, 0, 3.52]]}, {"site": "Sb", "mean": 4.61, "tensor": [[5.07, 0, 0], [0, 5.07, 0], [0, 0, 3.68]]}, {"site": "O", "mean": -2.31, "tensor": [[-2.15, 0.14, -0.84], [0.08, -2.75, 0.13], [-0.87, 0.09, -2.02]]}]}, "structure": {"cell": {"a": 5.394, "c": 5.153}, "sites": [["La", "1a", 0, 0, 0], ["Hf", "1d", "1/3", "2/3", 0.5], ["Sb", "1f", "2/3", "1/3", 0.5], ["O", "6l", 0.3747, 0.0131, 0.285]], "relaxed_in": "r²SCAN", "starting_structure": "a calculated one, made by putting other elements into a structure from the Materials Project or the Crystallography Open Database and relaxing it with the learned potential PET-OMat"}, "ground_state": {"method": "r²SCAN", "program": "dft", "energy_above_hull_meV_per_atom": 37, "magnetic_order": "none"}, "run_times": {"this_property": ["HSE06 single point (9 atoms, 3×3×3 k-mesh): 10 s on 16 vCPUs (AMD EPYC).", "HSE06 DFPT permittivity and Born charges with their ground state (9 atoms, 3×3×3 k-mesh, further k-points of its own for the field's response): 30 s on 16 vCPUs (AMD EPYC).", "Together these used 11 vCPU-minutes."]}}